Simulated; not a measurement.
{"formula": "SrPtIn", "space_group": "Pnma", "property": "surface energy and work function", "of": {"face": "(0 0 1)", "termination": "Sr, with Pt at 0.50 Å beneath it as cut"}, "method": {"name": "r²SCAN on a slab", "program": "dft", "known_error": "In our r²SCAN tests, work functions were 0.2 eV too low on average and up to 0.7 (37 faces of 16 crystals), and five elements' mean surface energies within 21% of measurement; compounds' are untested."}, "notes": ["The surface stress is rough: in our test on one face of a metal, it went from 0.8 to 1.9 N/m with the mesh and the thickness.", "The cut breaks 17.4 Sr–In (3.41 to 3.42 Å), 11.6 Sr–Pt (3.19 Å) and 5.8 Pt–In (2.86 Å) bonds per nm², for the two new faces together.", "The slab is bare and stoichiometric. A learned potential (PET-OMat) chose its cut and starting positions, from which r²SCAN relaxed it. A reconstruction may have been missed, and no other thickness was tried.", "The values leave out spin–orbit coupling."], "values": {"surface_energy_J_per_m2": 0.91, "work_function_eV": 2.61, "tensile_surface_stress_averaged_over_directions_N_per_m": 0.9, "outer_atoms_move_out_from_slab_middle_A": {"Sr": 0.07}}, "structure": {"cell": {"a": 7.623, "b": 4.53, "c": 8.514}, "sites": [["Sr", "4c", 0.0304, 0.25, 0.1786], ["Pt", "4c", 0.2784, 0.25, 0.8795], ["In", "4c", 0.1463, 0.25, 0.5654]], "relaxed_in": "r²SCAN", "starting_structure": "a calculated one from the Materials Project", "slab": {"atoms": 24, "thickness_A": 17.0, "surface_cell": {"a": 4.53, "b": 7.62, "gamma": 90.0}}}, "ground_state": {"method": "r²SCAN", "program": "dft", "energy_above_hull_meV_per_atom": 0, "magnetic_order": "none"}, "notes_on_the_results": {"notes": ["Another cut of this face gives 0.96 J/m²."]}, "run_times": {"this_property": ["The learned potential PET-OMat, first guess at the structure, which DFT may not use (12 atoms): 9 s on 4 vCPUs (Intel Xeon).", "The learned potential PET-OMat, screening and relaxations of candidate slabs, 3 runs (at most 112 atoms): from 35 s (1 face) to 3.3 min (13 faces) on 16 vCPUs, summing to 4.6 min.", "r²SCAN relaxation in a fixed cell, 4 runs (24 atoms, cell with vacuum, 4 steps): from 35 s to 69 s (both of those: 40 k-points) on 16 vCPUs (AMD EPYC), summing to 3.0 min.", "r²SCAN single point, 7 runs: from 18 s (12 atoms, 756 k-points) to 84 s (24 atoms, 96 k-points, cell with vacuum) on 16 vCPUs (AMD EPYC), summing to 4.4 min.", "Together these used 3.2 vCPU-hours.", "These runs were for 4 cuts of its faces together."]}}